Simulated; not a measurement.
{"material": "Pmmn RuB₂(110) on Pmmn Cu₃Ge(001)", "family": "joints between two conductors", "design": {"substrate": "Cu3Ge", "film": "RuB2", "fit": 1}, "method": "One abrupt interface between two stoichiometric slabs in vacuum, at 0 K, with the film strained to the substrate. Indices are on the axes of each space group's standard setting. Each crystal was relaxed beforehand in r²SCAN+rVV10 in VASP. The learned potential PET-MAD ranked its faces and endings, and with D3 chose the arrangement, and but for magnetic metals and some other magnets set the film's thinning and inner displacements and each slab's far face, which DFT holds as they are. r²SCAN+rVV10 in our DFT code (PAW, 480 eV, dipole correction) relaxed up to 6 Å on each side of the interface, and the same atoms of each slab alone, for up to three pairs of endings. The values are those of the pair with the highest work of separation less the cost of its two cuts, which is the potential's less what the bare slabs gain in DFT.", "check_against_measurements": {"summary": "The works were compared with published values for 30 pairs. The 6 pairs of solid elements, whose values rest on estimated surface energies, were 0.27 J/m² off (root mean square), but the 24 of a metal on a carbide, nitride or boride, mostly measured as liquid drops and then raised by 28% (the median by which the solid metals' calculated surface energies exceed their liquids' measured surface tensions), were 1.3 J/m² too high on average, and their differences hardly beat predicting none (1.15 against 1.26 J/m²). The work functions of 41 faces, nearly all of elements, were 0.31 eV off, and 0.11 eV too low on average. Works between other compounds, and the distance, are unchecked. About a fifth of the library was added after this comparison: most of its magnets, ordered alloys and semimetals, every crystal of over 24 atoms, and those with Pr, Nd or a noble gas.", "properties": {"work of separation": {"bar": "missed, with an error in a change of 1.18 J/m², against a bar of 0.45 and 1.44 for predicting no change", "least_change_taken_as_resolved": "1.45 J/m²"}, "contact potential": {"bar": "missed, with an error in a change of 0.41 eV, against a bar of 0.30 and 0.82 for predicting no change", "least_change_taken_as_resolved": "0.45 eV"}}}, "warnings": ["Nothing tests how far the two crystals would react in time, or whether this interface could be grown. Other faces, endings or oxygen contents can give very different values."], "substrate": {"formula": "Cu3Ge", "space_group": "Pmmn", "lattice_lengths_A": [4.158, 5.218, 4.519], "face": "(001)", "cells_in_the_ending": 1, "outer_planes_before_relaxing": "CuGe, Cu₂ at 0.8 Å, Cu₂ at 2.3 Å, CuGe at 3.0 Å", "on_the_relaxed_bare_face": "each element's outermost atom lies at a depth of 0.0 Å for Ge and 0.1 Å for Cu", "bare_work_function_eV": 4.69}, "film": {"formula": "RuB2", "space_group": "Pmmn", "lattice_lengths_A": [2.861, 4.645, 4.038], "face": "(110)", "cells_in_the_ending": 1, "outer_planes_before_relaxing": "B₂, Ru₂ at 0.5 Å, B₂ at 1.0 Å, B₂ at 2.4 Å", "on_the_relaxed_bare_face": "each element's outermost atom lies at a depth of 0.0 Å for B and 0.5 Å for Ru", "note": "The lattice lengths are the unstrained crystal's, and the bare levels the strained film's.", "bare_work_function_eV": 5.42}, "fit": "1 cell of RuB₂(110) on 1 of Cu₃Ge(001), with [001] along [100], in 21.7 Å² and 54 atoms; the film is strained by +3.0% and −4.3% in the plane and +0.9% along its normal", "values": {"work_of_separation_J_per_m2": 2.55, "shortest_distance_across_A": 2.04, "contact_potential_eV": 0.72}, "standard_errors": {"work_of_separation_J_per_m2": 0.03, "contact_potential_eV": 0.07, "shortest_distance_across_A": 0.03}, "definitions": {"work_of_separation_J_per_m2": "The energy to part the interface into two relaxed slabs, with the film still strained.", "shortest_distance_across_A": "The shortest distance between an atom of the substrate and one of the film.", "contact_potential_eV": "The film's work function less the substrate's, on the bare faces that join.", "standard_errors": "Rough allowances for tied endings, a field in a slab, charge in r²SCAN's bands or a semimetal's gap on the k-mesh. They aren't statistical, and leave out the method's own error."}, "search": ["the learned potential PET-MAD, with D3's dispersion, relaxed 32 placings of 2 pairs of endings, and has a work of separation of 3.01 J/m² for this one", "Cu₃Ge ends, before relaxing and in one cell of its face, in CuGe, Cu₂ at 0.8 Å, Cu₂ at 2.3 Å, CuGe at 3.0 Å", "RuB₂ ends, before relaxing and in one cell of its face, in B₂, Ru₂ at 0.5 Å, B₂ at 1.0 Å, B₂ at 2.4 Å"], "other_endings": ["in the same DFT with Cu₃Ge ending in Cu₂, CuGe at 0.8 Å, CuGe at 2.3 Å, which ranks 0.02 J/m² behind: contact potential +0.85 eV and work of separation 2.61 J/m², with a bare work function of 4.56 eV for Cu₃Ge and B–Cu nearest across (its joined cell's furthest atom, of Cu, moved 0.31 Å)", "another pair of endings ties with the first, in this ranking or in the potential's alone, so its values could have come first"], "bonding": "shortest distance across 2.04 Å (B–Cu, the film's atom first); contacts within 1.17 times their covalent radii and 0.7 Å of both atoms' shortest: B–Cu 13.8 per nm² at 2.04–2.49 Å, B–Ge 4.6 per nm² at 2.35 Å, Ru–Ge 4.6 per nm² at 2.56 Å, Ru–Cu 4.6 per nm² at 2.95 Å", "structure": {"cell_A": [[4.158, 0.0, 0.0], [0.0, 5.218, 0.0], [0.0, 0.0, 38.4]], "symbols": "Cu Ge Cu Cu Cu Cu Ge Cu Cu Ge Cu Cu Cu Cu Ge Cu Cu Ge Cu Cu Cu Cu Ge Cu B B Ru Ru B B B B Ru Ru B B B B Ru Ru B B B B Ru Ru B B B B Ru Ru B B", "substrate_atoms": 24, "positions_from_the_learned_potential_A": [[2.08, 2.61, 7.28], [2.08, 0.0, 7.18], [0.0, 1.28, 7.86], [4.16, 3.94, 7.86], [2.08, 1.28, 9.41], [2.08, 3.94, 9.41], [0.0, 2.61, 10.07], [4.16, 0.0, 10.12], [2.08, 2.61, 11.59], [2.08, 5.22, 11.67], [0.0, 1.3, 12.35], [0.0, 3.92, 12.35], [2.08, 1.31, 13.82], [2.08, 3.91, 13.82], [0.0, 2.62, 14.53], [0.0, 5.21, 14.55], [2.09, 2.64, 16.1], [2.1, 5.2, 16.08], [4.16, 1.28, 16.72], [0.03, 3.97, 16.79], [2.05, 1.22, 18.28], [2.03, 3.86, 18.62], [4.11, 2.57, 18.76], [4.1, 0.01, 19.01], [4.05, 0.1, 31.22], [2.86, 2.71, 31.22], [2.01, 0.92, 30.8], [0.75, 3.52, 30.8], [2.88, 4.25, 30.49], [4.05, 1.64, 30.49], [4.03, 3.89, 28.9], [2.89, 1.28, 28.9], [2.02, 4.62, 28.37], [0.74, 2.01, 28.36], [2.9, 2.75, 27.91], [4.02, 0.14, 27.91], [4.02, 2.44, 26.45], [2.89, 5.05, 26.45], [2.02, 3.18, 25.95], [0.74, 0.57, 25.95], [2.89, 1.31, 25.46], [4.02, 3.92, 25.46], [4.02, 1.01, 24.01], [2.89, 3.62, 24.0], [2.02, 1.74, 23.5], [0.74, 4.36, 23.53], [2.9, 5.08, 23.0], [4.03, 2.48, 23.04], [4.04, 4.76, 21.51], [2.92, 2.18, 21.54], [2.03, 0.29, 21.01], [0.82, 2.9, 21.13], [2.93, 3.65, 20.56], [4.08, 1.09, 20.72]], "relaxed_positions_A": [[2.08, 2.61, 7.28], [2.08, 0.0, 7.18], [0.0, 1.28, 7.86], [4.16, 3.94, 7.86], [2.08, 1.28, 9.41], [2.08, 3.94, 9.41], [0.0, 2.61, 10.07], [4.16, 0.0, 10.12], [2.08, 2.61, 11.59], [2.08, 5.22, 11.67], [0.0, 1.3, 12.35], [0.0, 3.92, 12.35], [2.08, 1.31, 13.82], [2.08, 3.91, 13.82], [0.0, 2.61, 14.56], [0.01, 5.2, 14.57], [2.11, 2.61, 16.12], [2.12, 5.17, 16.14], [4.19, 1.27, 16.77], [0.05, 3.94, 16.85], [2.06, 1.19, 18.34], [2.02, 3.83, 18.65], [4.09, 2.56, 18.86], [4.09, -0.03, 19.05], [4.04, 0.19, 31.33], [2.85, 2.8, 31.32], [2.0, 1.01, 30.91], [0.74, 3.62, 30.9], [2.86, 4.34, 30.59], [4.03, 1.74, 30.6], [4.01, 3.99, 29.01], [2.88, 1.38, 29.01], [2.0, 4.72, 28.47], [0.73, 2.11, 28.47], [2.88, 2.85, 28.01], [4.0, 0.24, 28.01], [4.01, 2.54, 26.55], [2.87, 5.15, 26.55], [2.0, 3.28, 26.06], [0.72, 0.67, 26.06], [2.88, 1.41, 25.57], [4.01, 4.02, 25.57], [4.0, 1.09, 24.11], [2.88, 3.71, 24.1], [2.0, 1.83, 23.61], [0.72, 4.45, 23.62], [2.87, 5.16, 23.09], [4.01, 2.56, 23.12], [4.01, 4.83, 21.57], [2.87, 2.23, 21.62], [1.99, 0.33, 21.16], [0.76, 2.94, 21.25], [2.88, 3.69, 20.62], [4.01, 1.14, 20.73]], "largest_force_eV_per_A": 0.034}, "run_times": ["structure search with the learned potential PET-MAD and D3 (54 atoms): 140 s on 16 vCPUs (AMD EPYC).", "r²SCAN+rVV10 relaxation of a slab in our DFT code, 5 runs (24 to 54 atoms): 38 to 119 s each on 16 vCPUs (AMD EPYC).", "r²SCAN+rVV10 single point of a slab in our DFT code, 5 runs (24 to 54 atoms): 21 to 336 s each on 16 vCPUs (AMD EPYC, Intel Xeon)."]}